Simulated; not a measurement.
{"step": "cyclo[CCCHCHCH]* → CCHCHCHC*", "face": "Mo(110)", "about": "Part of a network of reactions for the thermal atomic layer deposition of Mo on itself. The slab was cut from the crystal at rev-vdW-DF2's lattice (a = 3.149 Å), and is 6.7 Å thick, with its lowest 50% of atoms held. In rev-vdW-DF2's tests of this slab with Cl, CO and an adatom, a finer k-mesh than the energies' moved an energy of adsorption by up to 0.03 eV (1.5%), a wider cell (where the site was the same) by 0.02 eV (0.8%), and more held layers by 0.02 eV (0.9%), where the percentages are of those energies' mean size. ", "method": "Plane-wave PAW DFT in our DFT code. rev-vdW-DF2 made the structures and vibrations, from starts that learned potentials proposed, and r²SCAN+rVV10, optB88-vdW and RPBE are single points on those structures. optB88-vdW is close kin to rev-vdW-DF2, so their agreement shows little, and RPBE has no dispersion, so it binds large fragments too weakly. A star marks what is adsorbed. Each fragment is alone in its cell on a clean face, where a film that grows is crowded and rough. Energies are electronic, with no zero-point energy unless they say so. The slab is Mo64, with its lowest 32 atoms held, in a cell of 1.12 nm² by 25 Å, with a dipole correction. Its k-mesh is 2×2 shifted for structures and 3×3 for energies, which are extrapolated from a Gaussian smearing of 0.2 eV. Each energy had a search for lower electronic states. rev-vdW-DF2's also tested for a magnet, and the other methods have spin only where it found one. Wavenumbers are with the slab held still, so by the reduced mass the stretch of a bond to one of its atoms is too low, by up to about half where that atom is much the lighter. Reactants and products are each at their lowest found, and apart, from runs that aren't among those timed here. Atoms count as bonded within 1.22 times the sum of their covalent radii plus 0.1 Å, and hollows of different stacking aren't told apart.", "search": "The learned potential PET-MAD began 18 scans and 40 guesses with the bonds half made, and refined the lowest, which it also tried at 24 other places. Another learned potential climbed from 32 copies of the lowest tops. DFT tried 2 of the lowest paths, and a lower one may exist. Moves between sites and conformers are taken to be faster than the step. One calculator jumped between all these structures, which is the likely cause of any warning on its trajectory's energy.", "known_errors": ["Against 15 barriers of small molecules on Ru, Rh, Ir and NiAl, derived from measurements (three are those of functionals that match molecular beams, one of them RPBE), the mean absolute error was 0.41 eV (46% of the mean size) in rev-vdW-DF2, 0.50 (55%) in r²SCAN+rVV10, 0.35 (39%) in optB88-vdW and 0.16 (18%) in RPBE. On average rev-vdW-DF2 put the 7 from the gas 0.56 eV (77%) too low, the 5 splittings on the surface 0.29 eV (31%) too low and the 3 recombinations 0.28 eV (22%) too high. In rev-vdW-DF2, 29 differences between them of over 0.2 eV (0.87 on average) were 58% off, and 86% had the right sign. So rev-vdW-DF2 missed our pass mark (0.2 eV and 25%, with differences under 50% off and 85% right in sign). RPBE met it. Trends between faces are barely tested. No measured case had a halogen, a precursor or a large ligand, or was on Mo or a silicide.", "A random 162 steps were searched again on PET-MAD alone, about three times as hard and from another seed. In rev-vdW-DF2 its top was over 0.1 eV lower (about 14% of a typical barrier) in 24, and that much higher in 11. Only 10 of the lower ones were converged saddles that lead to the products, and those were at most 0.5 eV lower.", "As a test of the program alone, VASP made r²SCAN+rVV10 single points on the same structures for 1099 steps of smaller fragments without spin. Its barriers differed from our DFT code's by a mean 0.004 eV (0.6% of their mean size), and by at most 0.03."], "outcome": "The top is a saddle that was converged on DFT's forces, with a negative curvature along its mode. DFT relaxations from its two sides gave the structures before and after it. Those could stop at 0.05 eV/Å, so either may be a shelf and no true minimum.", "top_above_the_reactants_eV": {"rev-vdW-DF2": 0.83, "r²SCAN+rVV10": 0.81, "optB88-vdW": 0.84, "RPBE": 0.86, "range": "0.05 eV, 6% of their mean size (0.03 eV without RPBE)"}, "reaction_energy_eV": {"rev-vdW-DF2": -0.43, "r²SCAN+rVV10": -0.46, "optB88-vdW": -0.48, "RPBE": -0.44, "range": "0.05 eV, 11% of their mean size (0.05 eV without RPBE)", "signs": "agree"}, "rates": {"about": "By transition-state theory, at kT/h over the highest in free energy of the top and the two sides, with no tunnelling, diffusion or count of equivalent paths. Where two fragments meet, a constant is per site, and is to be multiplied by both coverages. The adsorbate's atoms vibrate harmonically on a rigid slab, with imaginary modes and those under 50 cm⁻¹ raised to that, which understates the entropy of what is loosely bound.", "°C": [200, 300, 400], "forward": {"rev-vdW-DF2_zero_point_change_to_the_top_eV": -0.09, "rev-vdW-DF2_prefactor_over_the_top_at_300_°C_per_s": "8.9e+12", "log10_rate_constant_per_s": {"rev-vdW-DF2": [5.1, 6.5, 7.5], "r²SCAN+rVV10": [5.2, 6.7, 7.7], "optB88-vdW": [4.9, 6.3, 7.4], "RPBE": [4.6, 6.2, 7.2], "range": [0.6, 0.5, 0.5], "range_without_RPBE": [0.3, 0.4, 0.3]}}, "backward": {"rev-vdW-DF2_zero_point_change_to_the_top_eV": -0.04, "rev-vdW-DF2_prefactor_over_the_top_at_300_°C_per_s": "7.4e+12", "log10_rate_constant_per_s": {"rev-vdW-DF2": [-0.1, 2.2, 3.8], "r²SCAN+rVV10": [-0.3, 2.0, 3.7], "optB88-vdW": [-0.9, 1.5, 3.3], "RPBE": [-0.6, 1.8, 3.4], "range": [0.8, 0.7, 0.5], "range_without_RPBE": [0.8, 0.7, 0.5]}}}, "in_rev-vdW-DF2": {"apart": {"cyclo[CCCHCHCH]*": "C to 3 Mo (×2); C to 1 Mo (×3)", "CCHCHCHC*": "C to 3 Mo (×2); C to 1 Mo (×2)"}, "along_the_path": {"before": {"eV_against_the_top_on_the_structures_mesh": -0.39, "parting_C1–C2_Å": 1.48, "bonded": "C to 3 Mo; C to 2 Mo (×2); C to 1 Mo (×2)"}, "top": {"eV_against_the_top_on_the_structures_mesh": 0.0, "parting_C1–C2_Å": 1.97, "bonded": "C to 3 Mo (×2); C to 2 Mo; C to 1 Mo (×2)"}, "after": {"eV_against_the_top_on_the_structures_mesh": -1.23, "parting_C1–C2_Å": 3.0, "bonded": "C to 3 Mo (×2); C to 1 Mo (×2)"}}, "at_the_top": {"bonds_to_the_slab_Å": {"C1–Mo(s)": [2.1, 2.23, 2.28], "C2–Mo(s)": [2.01, 2.33, 2.37], "C3–Mo(s)": [2.4, 2.62], "C5–Mo(s)": [2.34], "C7–Mo(s)": [2.31]}, "own_bonds_Å": {"C2–C3": 1.41, "C3–H4": 1.1, "C3–C5": 1.44, "C5–H6": 1.09, "C1–C7": 1.43, "C5–C7": 1.42, "C7–H8": 1.1}, "bader_charge_e": -1.52, "bader_charges_e": {"C1": -0.65, "C2": -0.65, "C3": -0.16, "H4": 0.07, "C5": -0.12, "H6": 0.07, "C7": -0.13, "H8": 0.05}, "work_function_eV": {"clean": 4.84, "with_it": 4.34}, "d_band_centre_of_the_bonded_atoms_when_clean_eV": -0.21, "largest_move_of_a_slab_atom_Å": 0.29, "wavenumbers_cm-1": "401i 158 190 223 307 334 410 467 508 649 714 777 798 848 997 1034 1124 1164 1303 1325 1359 2970 3008 3115", "structure_Å": "C1 0.00 0.00 1.42; C2 -1.94 -0.36 1.48; C3 -1.91 -1.57 2.22; H4 -2.82 -2.07 2.58; C5 -0.60 -2.07 2.54; H6 -0.43 -2.98 3.12; C7 0.41 -1.12 2.20; H8 1.45 -1.25 2.54; Mo(s) -0.59 -1.78 0.23; Mo(s) -1.54 1.03 0.09; Mo(s) 1.19 1.01 0.03; Mo(s) -3.34 -1.59 0.02"}}, "run_times": ["a search for a fragment's poses with the learned potential PET-MAD (72 atoms): 297 s on 16 vCPUs (AMD EPYC).", "a search for a step's saddles with the learned potential PET-MAD (72 atoms): 602 s on 16 vCPUs (AMD EPYC).", "rev-vdW-DF2 search for a saddle and its ends in our DFT code, with the learned potential PET-MAD choosing the steps (72 atoms): 749 s on 16 vCPUs (AMD EPYC).", "rev-vdW-DF2 relaxation of a slab in our DFT code (64 atoms): 29 s on 16 vCPUs (AMD EPYC).", "rev-vdW-DF2 single point on a slab in our DFT code, with a search for lower electronic states, 3 runs (64 to 72 atoms): 20 to 354 s each on 16 vCPUs (AMD EPYC).", "r²SCAN+rVV10 single point on a slab in our DFT code, with a search for lower electronic states, 2 runs (64 to 72 atoms): 166 to 182 s each on 16 vCPUs (AMD EPYC).", "optB88-vdW single point on a slab in our DFT code, with a search for lower electronic states, 2 runs (64 to 72 atoms): 41 to 73 s each on 16 vCPUs (AMD EPYC).", "RPBE single point on a slab in our DFT code, with a search for lower electronic states, 2 runs (64 to 72 atoms): 45 to 52 s each on 16 vCPUs (AMD EPYC).", "searches for saddles and their ends with a learned potential, and not DFT (72 atoms): 19 s on one shared H100.", "rev-vdW-DF2 force constants of an adsorbate by finite differences in our DFT code, 2 runs (72 atoms): 414 to 432 s each on 16 vCPUs (AMD EPYC)."]}